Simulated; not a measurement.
{"series": "Ru adatoms on θ-TaN(0001), with different endings", "what_changes": "the surface's ending", "about": "These values are gathered from the members' own records, and the series may have further members that aren't given here. A pair of members is compared in the methods that have both. The methods disagree on it if two put it in opposite orders, each by more than any stated margin, and it's otherwise too close to tell if one is within that margin. Signs are counted likewise. A percentage is null where the mean size is within the margin. Agreement between methods doesn't show that they're right.", "quantities": [{"quantity": "adsorption energy, in eV", "methods_and_checks": ["Plane-wave PAW in the DFT code. Sites and paths were searched on a learned potential that was corrected to each member's first method, and were converged in every semilocal one, while any hybrid's values are single points. An adsorption energy is from the clean slab and the free atom, and is negative where the atom binds. Against 26 measured adsorption energies of metal atoms, nearly all on metals, r²SCAN+rVV10's median error is 26% (0.53 eV; always guessing the measured median gives 15%), and it binds too strongly in 21. That misses our mark of 10%."], "members": [{"member": "bare θ-TaN(0001), ending in Ta", "note": "Its own record lists a doubt.", "rev-vdW-DF2": -7.454, "r²SCAN+rVV10": -6.984, "RPBE": -6.527}, {"member": "θ-TaN(0001), with a full layer of NH in the places of the next N", "note": "Its own record lists a doubt, and the adatom is only metastable on the surface. A rearranged structure has an adsorption energy of -4.38 eV in rev-vdW-DF2. Its lowest site has opened a bond of the surface's caps.", "rev-vdW-DF2": -3.618, "r²SCAN+rVV10": -3.137, "RPBE": -2.472}], "agreement": {"margin": 0.02, "all methods": {"on_each_member's_sign": {"agree": 2, "disagree": 0}, "on_each_pair's_order": {"agree": 1, "disagree": 0}}, "r²SCAN+rVV10 against rev-vdW-DF2": {"on_each_member's_sign": {"agree": 2, "disagree": 0}, "on_each_pair's_order": {"agree": 1, "disagree": 0}, "mean_difference": 0.475, "mean_absolute_difference_as_percent_of_the_mean_size": 8.6, "mean_absolute_difference_in_changes_between_members_as_percent_of_their_mean_size": 0.3}, "RPBE against rev-vdW-DF2": {"on_each_member's_sign": {"agree": 2, "disagree": 0}, "on_each_pair's_order": {"agree": 1, "disagree": 0}, "mean_difference": 1.04, "mean_absolute_difference_as_percent_of_the_mean_size": 18.7, "mean_absolute_difference_in_changes_between_members_as_percent_of_their_mean_size": 5.7}}}]}